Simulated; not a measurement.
{"formula": "MnPd2Au9", "space_group": "P4/mmm", "property": "relaxed structure and formation energy", "method": {"name": "r²SCAN", "program": "dft", "known_error": "On magnetic metals in our tests, it missed measured formation enthalpies by 0.08 eV per atom and volumes by 2% on average. Its competing phases and elements may have used any of our builds. Put on one zero, their energies agreed within 0.13 meV per atom in nine of ten, but about one magnetic run in fifty ended in another state."}, "notes": ["A learned potential took the relaxation's first steps, and DFT finished it. No distortion of lower symmetry was looked for, except any that an order of spins or orbitals brings, so the crystal may be unstable against one.", "The values with spin–orbit coupling rest on a further run, with no atom moved and the spins started along c. All the others leave it out.", "The hull is built from a list of measured and predicted phases of these elements, in the same method. Most of those were relaxed by a learned potential and then loosely by DFT, which in a few left the potential's cell as it was.", "In our tests the cohesive energies of 22 transition metals missed by 0.4 eV per atom on average, and a compound carries its elements' errors in proportion.", "The states at the Fermi level are averaged over about 0.1 eV.", "A label such as Au1 counts that element's sites, in the structure's order.", "The formation energy is relative to antiferromagnetic δ-Mn (lower in r²SCAN than its usual form), fcc Pd (ferromagnetic in r²SCAN, unlike the real metal; the moments lower that metal by about 10 meV per Pd atom) and fcc Au.", "Our list of phases has no other structure of this formula, so none was compared.", "r²SCAN can give a metal moments that are too large, or that the real one lacks, and can choose the wrong order."], "values": {"formation_energy_eV_per_atom": -0.131, "energy_above_hull_meV_per_atom": 24, "cohesive_energy_eV_per_atom": 3.65, "band_gap_eV": 0.0, "states_at_fermi_level_per_eV_per_atom": 0.32, "unenhanced_sommerfeld_coefficient_mJ_per_K2_per_mol_of_atoms": 0.76, "density_g_per_cm3": 16.73, "volume_Å3_per_atom": 16.88, "magnetic_order": "ferromagnetic", "kind_of_order_is_decided_in_this_method": true, "net_moment_μB_per_formula_unit": 4.67, "formation_energy_with_spin_orbit_eV_per_atom": -0.14, "band_gap_with_spin_orbit_eV": 0.0, "states_at_fermi_level_with_spin_orbit_per_eV_per_atom": 0.33, "dimensions_of_bonding": 3, "is_polar": false, "nearest_neighbours_Å": {"Au–Au": 2.87, "Mn–Au": 2.87, "Pd–Au": 2.87}, "neighbours": {"Mn": "12 Au (8 at 2.87 and 4 at 2.89 Å) [cuboctahedron]", "Pd": "12 Au (4 at 2.87, 4 at 2.88 and 4 at 2.89 Å) [cuboctahedron]", "Au1": "8 Au at 2.87 Å and 4 Mn at 2.89 Å [cuboctahedron]", "Au2": "4 Pd at 2.87 Å and 8 Au (4 at 2.87 and 4 at 2.89 Å) [cuboctahedron]", "Au3": "8 Au (4 at 2.87 and 4 at 2.88 Å) and 4 Pd at 2.89 Å [cuboctahedron]", "Au4": "2 Mn at 2.87 Å, 8 Au (2 at 2.87, 2 at 2.88 and 4 at 2.89 Å) and 2 Pd at 2.88 Å [cuboctahedron]"}, "lowest_mixture_of_other_formulas": [{"formula": "MnPd2Au5", "space_group": "Pbam", "share_of_atoms": 0.667, "formation_energy_eV_per_atom": -0.232, "structure_is_from": "OQMD"}, {"formula": "Au", "share_of_atoms": 0.333}], "energy_above_that_mixture_meV_per_atom": 24}, "structure": {"cell": {"a": 4.09, "c": 12.11}, "sites": [["Mn", "1a", 0, 0, 0], ["Pd", "2g", 0, 0, 0.3337], ["Au", "1c", 0.5, 0.5, 0], ["Au", "2e", 0, 0.5, 0.5], ["Au", "2h", 0.5, 0.5, 0.3337], ["Au", "4i", 0, 0.5, 0.1659]], "relaxed_in": "r²SCAN", "before_relaxation": {"source": "a calculated one from the Alexandria database", "space_group": "P4/mmm", "cell": {"a": 4.155, "c": 12.02}, "sites": [["Mn", "1a", 0, 0, 0], ["Pd", "2g", 0, 0, 0.3331], ["Au", "1c", 0.5, 0.5, 0], ["Au", "2e", 0, 0.5, 0.5], ["Au", "2h", 0.5, 0.5, 0.3332], ["Au", "4i", 0, 0.5, 0.1651]]}}, "run_times": {"relaxation_and_ground_state": ["The learned potential PET-OMat, first guess at the structure, which DFT may not use (12 atoms): 8 s on 4 vCPUs (AMD EPYC).", "r²SCAN single point, 3 runs (12 atoms, spin-polarised): from 11 s (50 k-points) to 21 s (256 k-points, light settings) on 4 vCPUs (AMD EPYC), summing to 53 s.", "r²SCAN single point, 11 runs (spin-polarised): from 13 s (12 atoms, 392 k-points, light settings) to 2.7 min (48 atoms, 144 k-points) on 16 vCPUs (AMD EPYC), summing to 7.8 min.", "r²SCAN relaxation, 4 runs (spin-polarised): from 16 s (12 atoms, 243 k-points, 5 steps) to 4.1 min (48 atoms, 144 k-points, 4 steps) on 16 vCPUs (AMD EPYC), summing to 6.4 min.", "r²SCAN single point with band energies (12 atoms, 576 k-points, bands at 130 k-points, spin-polarised): 31 s on 16 vCPUs (AMD EPYC).", "r²SCAN single point with density of states (12 atoms, 147 k-points, 1,176-point k-mesh for the density of states, spin-polarised): 19 s on 16 vCPUs (AMD EPYC).", "r²SCAN+SOC single point with density of states (12 atoms, 147 k-points, 1,176-point k-mesh for the density of states): 55 s on 16 vCPUs (AMD EPYC).", "Together these used 4.3 vCPU-hours."]}}